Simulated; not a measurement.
{"formula": "YInO3", "space_group": "P6_3cm", "property": "point defect", "of": {"defect": "interstitial O"}, "method": {"name": "HSE06 supercell at one k-point, with the atoms relaxed from where r²SCAN left them after a search in PBEsol, and corrected for its size, with r²SCAN's changes of energy in a larger supercell of 210 atoms", "program": "VASP 6.6.1, with our DFT code for the band gap and the permittivities, and pydefect 0.10.1 for the correction", "known_error": "This sort of defect wasn't checked systematically, but donors' levels deeper than 0.1 eV were 0.3 eV from measured ones on average, and anion vacancies' 0.5 eV; those tests had no larger supercell and no relaxation in the hybrid."}, "notes": ["Charges from +2 to −2 were calculated, in a supercell of 90 atoms whose images lie 10.9 Å apart. There, at one mean-value k-point, away from Γ, VASP relaxed 32 defect structures with PBEsol, and then, with r²SCAN, the best at each charge that the defect held. A relaxation stops, often at its first step in the second functional, once it is predicted to gain under 4 meV more in the first or 8 meV in the second, and that gain is counted. One that runs out of steps may have up to 50 meV left. The size correction (after Kumagai and Oba) uses a static permittivity of 12.5 to 12.7 by axis.", "Each charge's spin was chosen at a k-point that splits degenerate levels, and in PBEsol unless another came close there, so a higher one may be the true one. Only its likeliest places were calculated, so a lower one may have been missed. Only the nearest neighbours are listed, so longer bonds may be left out.", "The remaining notes are on the crystal's structure and ground state.", "The gap in r²SCAN is typically 20 to 30% too narrow, by our tests."], "caution": "Some of these results are doubtful; see the notes after them.", "structure": {"cell": {"a": 6.288, "c": 12.27}, "sites": [["Y", "2a", 0, 0, 0], ["Y", "4b", "1/3", "2/3", 0.0356], ["In", "6c", 0.3334, 0, 0.2702], ["O", "2a", 0, 0, 0.3022], ["O", "4b", "1/3", "2/3", 0.2422], ["O", "6c", 0.3059, 0, 0.0991], ["O", "6c", 0.3622, 0, 0.4397]], "relaxed_in": "r²SCAN", "starting_structure": "a measured one from the Crystallography Open Database"}, "values": {"host_band_gap_eV": 3.59, "stable_charges": [2, 1, 0, -2], "transition_levels": [{"charges": "+2/+1", "above_valence_band_eV": 0.63, "below_conduction_band_eV": 2.95}, {"charges": "+1/0", "above_valence_band_eV": 0.91, "below_conduction_band_eV": 2.68}, {"charges": "0/-2", "above_valence_band_eV": 2.28, "below_conduction_band_eV": 1.31}]}, "ground_state": {"method": "r²SCAN", "program": "our DFT code", "energy_above_hull_meV_per_atom": 4, "magnetic_order": "none"}, "notes_on_the_results": {"notes": ["VASP then relaxed the perfect cell and five of the defect's structures in HSE06, on the same lattice. The perfect cell's atoms moved by up to 0.01 Å, which gained 0.01 eV, and the defect's structures were given the same moves beforehand. The valence-band top is the perfect cell's highest level, moved by r²SCAN's step from its k-point to the true top. The gap of 3.59 eV is HSE06's by our DFT code on r²SCAN's structure, plus the 0.02 eV by which relaxing widened it at the cell's k-point.", "With r²SCAN, VASP also relaxed the states that are stable or nearly so in a larger supercell, of 210 atoms whose images lie 13.8 Å apart, and corrected them likewise. That changed their energies by −0.09 eV at +2, −0.02 eV at +1, −0.01 eV at 0, −0.05 eV at −1 and −0.16 eV at −2. HSE06 wasn't run in that cell, and its energies at those charges are given the same changes. A still larger cell might move a level by up to as much again, either way.", "As the Fermi level rises through the gap, the defect's charge goes from +2 to +1, then 0, then −2. (+2/+1) lies 0.63 eV above the valence-band top and 2.95 eV below the conduction-band bottom. (+1/0) lies 0.91 eV above the valence-band top and 2.68 eV below the conduction-band bottom. (0/−2) lies 2.28 eV above the valence-band top and 1.31 eV below the conduction-band bottom. It takes more than one electron at once (negative U), and there the charge −1 lies 0.18 eV higher.", "Counting from the valence-band top, the study from r²SCAN's energies, in HSE06's gap of 3.57 eV on r²SCAN's structure, has (+2/+1) at 0.44 eV; (+1/0) at 0.92 eV; (0/−1) at 2.14 eV; (−1/−2) at 2.19 eV.", "At a charge of −2, it has 3 In at 2.11 Å, 2 O at 2.43 to 2.54 Å and 1 Y at 2.73 Å. At a charge of 0, it has 1 O at 1.47 Å. At a charge of +1, with one unpaired electron and 81% of the atoms' spin on two O, it has 1 O at 1.34 Å. At a charge of +2, it has 2 O at 1.44 Å.", "The defect's own relaxation in HSE06 gained 0.09 eV at +2, 0.12 eV at +1, 0.06 eV at 0, 0.01 eV at −1 and 0.05 eV at −2.", "The following capture's numbers are only for information, and aren't settled, since one of its two states isn't counted as stable. At a charge of −2 the defect can capture a hole from the valence-band top, which frees 2.10 eV. The atoms then move, by 3.0 amu^½ Å in mass-weighted distance, and give 1.18 eV to phonons, so the emission peaks at 0.92 eV. Of that relaxation, 0.30 eV is the correction for the cell's size, mostly for the ions' polarisation beyond it. The motion and its forces are only those within the cell. By the forces that set off that motion, the phonons' mean energy is 50 meV, and so the Huang–Rhys factor is 24. That makes the band 0.57 eV wide at half its height in the cold, and 0.66 eV at 300 K. The two states' parabolas cross 0.18 eV up, which is the classical barrier to capture without light. Any error in HSE06's gap passes into these energies. This capture is at the level (−1/−2), 2.10 eV above the valence-band top and 1.49 eV below the conduction-band bottom. That isn't among the levels above, since the state at a charge of −1 misses being stable by 0.18 eV where it comes nearest. In that state, with one unpaired electron and 82% of the atoms' spin on two O, it has 6 O at 2.22 to 2.69 Å, 3 In at 2.26 to 2.30 Å and 1 Y at 2.67 Å.", "In the study in r²SCAN, the last hole at a charge of +2 is bound hardly more deeply, if at all, than one that traps itself in the perfect crystal, which gains 0.37 eV with its self-interaction avoided. So it may belong or pass to the host, and that charge may not be stable. HSE06 often makes so wide a gap too narrow, by a few tenths of an eV or, in the widest, by over 2 eV, so levels may lie further from one edge or both than is given, and one just inside the true gap may be missed.", "The remaining notes are on the crystal's structure and ground state.", "Learned potentials relaxed some other structures of this formula and put them higher, and DFT didn't calculate them, so one may still be lower."]}, "run_times": {"this_property": ["Our DFT code, r²SCAN single point (30 atoms, 32 k-points): 22 s on 4 vCPUs (Intel Xeon 6975P-C).", "Our DFT code, HSE06 single point with band energies (30 atoms, 32 k-points, bands at 3 k-points): 97 s on 16 vCPUs (AMD EPYC).", "Our DFT code, r²SCAN single point with band energies (30 atoms, 75 k-points, bands at 4 k-points): 42 s on 4 vCPUs (Intel Xeon Platinum 8488C).", "Our DFT code, r²SCAN DFPT Γ-point phonons, permittivity and Born charges with their ground state (30 atoms, 75 k-points, further k-points of its own for the field's response): 14 min on 4 vCPUs (Intel Xeon Platinum 8375C).", "pydefect, finite-size charge corrections, 35 runs: 1 to 4 s each on 4 vCPUs (AMD EPYC), summing to 88 s.", "Its runs, timed or not, include those on the perfect crystal, and the semilocal search for the defect's structures."]}}